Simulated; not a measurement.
{"formula": "CaMn(CO3)2", "space_group": "R-3", "property": "refractive index and optical absorption", "method": {"name": "r²SCAN+U by independent particles, moved to HSE06's gap, without excitons, local fields, phonons or spin–orbit coupling", "program": "dft", "known_error": "We have no test on magnets, and in our tests on 54 other crystals with direct gaps over 1.2 eV, it missed the refractive index measured below the gap by 3% on average."}, "notes": ["In a magnet one shift for all transitions is crude, and those within an ion's own shell, which colour many such crystals, are missing.", "The onsets share the error of HSE06's gap. We have no test on such salts of divalent manganese, and in our tests on ten ionic halides without moments, to which it gave 4 to 6 eV, HSE06 was 1.1 to 2.6 eV narrower than the measured band gap.", "The remaining notes are on the crystal's structure and ground state.", "In our tests on oxides of divalent Mn or Ni, the gap in r²SCAN with a U was mostly too narrow, by up to 1.8 eV.", "r²SCAN+U can choose the wrong magnetic order, or give one to a crystal that really has none."], "caution": "Some of these results are doubtful; see the notes after them.", "structure": {"cell": {"a": 4.89, "c": 16.292}, "sites": [["Ca", "3a", 0, 0, 0], ["Mn", "3b", 0, 0, 0.5], ["C", "6c", 0, 0, 0.2454], ["O", "18f", 0.0194, 0.2722, 0.2462]], "relaxed_in": "r²SCAN+U (U = 1.7 eV on Mn)", "starting_structure": "a calculated one from the Open Quantum Materials Database"}, "values": {"refractive_index_at_long_wavelengths": 1.69, "electronic_permittivity": 2.84, "refractive_index_at_589_nm": 1.7, "refractive_index_at_589_nm_by_polarisation": {"across c": 1.77, "along c": 1.57}, "birefringence_at_long_wavelengths": 0.184, "birefringence_at_589_nm": 0.194, "abbe_number": 54, "onset_of_direct_absorption_at_1_per_μm_eV": 5.73, "onset_above_band_gap_eV": 0.15, "onset_of_direct_absorption_at_10_per_μm_eV": 5.97, "direct_absorption_at_589_nm_per_μm": 0, "efficiency_of_an_ideal_solar_cell_0.5_μm_thick_by_direct_absorption_percent": 0.0}, "measured": ["Measured: refractive index 1.727 (kutnohorite, at 589 nm, in the basal plane).", "Measured: refractive index 1.73 (kutnahorite, at 589 nm, in the basal plane).", "Measured: refractive index 1.535 (kutnohorite, at 589 nm, along c).", "Measured: refractive index 1.54 (kutnahorite, at 589 nm, along c).", "Measured: refractive index 1.536 (single crystal, at 589 nm, along c).", "Measured: size of the birefringence 0.19 (kutnahorite, at 589 nm)."], "ground_state": {"method": "r²SCAN+U", "program": "dft", "energy_above_hull_meV_per_atom": 0, "magnetic_order": "antiferromagnetic"}, "notes_on_the_results": {"notes": ["Every transition is moved up by 1.08 eV, which makes the least direct gap 5.63 eV, as in HSE06. The band gap in HSE06 is 5.58 eV, and without phonons nothing is absorbed between the two.", "The transition across r²SCAN+U's least direct gap is forbidden or nearly so: its Kane energy 2|p|²/m is under 0.01 eV. The first transition at that point whose mean Kane energy is 1 eV or more lies 2.17 eV higher.", "Some polarisation reaches 1 per μm at 5.69 eV, and at 5.88 eV all of them do, a spread of 0.18 eV. By axis, it is first reached at 5.72 eV across c and 5.87 eV along c.", "Up to 13 eV, the mean ε₂, smoothed, has peaks of 0.75 at 6.2 eV and 3.9 at 8.9 eV.", "The order of its spins splits polarisations that the given structure makes alike, so the spread of the onsets is unsure, and the birefringence may owe something to that order."]}, "run_times": {"this_property": ["HSE06 single point with band energies (20 atoms, 24 k-points, bands at 4 k-points, spin-polarised): 1.8 min on 16 vCPUs (AMD EPYC).", "r²SCAN+U single point with independent-particle optics, 2 runs (20 atoms, 256 k-points, spin-polarised): 41 s (1 k-point for the optics, 55 empty bands) and 57 min (73 empty bands) on 16 vCPUs.", "Together these used 16 vCPU-hours."]}}